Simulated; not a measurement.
{"formula": "Li3CeSe3", "space_group": "R-3", "property": "refractive index and optical absorption", "method": {"name": "r²SCAN by independent particles, moved to HSE06's gap, without excitons, local fields, phonons or spin–orbit coupling", "program": "dft", "known_error": "We have no test on magnets, and in our tests on 54 other crystals with direct gaps over 1.2 eV, it missed the refractive index measured below the gap by 3% on average."}, "notes": ["Spin–orbit coupling, which is left out, splits a partly filled f shell, and may change the gap and this spectrum markedly.", "The onsets share the error of HSE06's gap. We have no test on such magnets, and in our tests on 44 magnetic insulators of 3d metals HSE06 missed the measured gap by 0.7 eV on average.", "Coordinates of k are in the reciprocal axes of the conventional cell.", "The remaining notes are on the crystal's structure and ground state.", "r²SCAN leaves the 4f electron of trivalent Ce at the Fermi level, which can make an insulator a metal. A partly filled 4f shell has several states in r²SCAN, and a calculation can end in one that is up to 0.1 eV per atom above the lowest.", "r²SCAN can choose the wrong magnetic order, or give one to a crystal that really has none."], "caution": "Some of these results are doubtful; see the notes after them.", "values": {"refractive_index_at_long_wavelengths": 2.0, "electronic_permittivity": 4.01, "refractive_index_at_589_nm": 2.05, "refractive_index_at_589_nm_by_polarisation": {"across c": 2.04, "along c": 2.06}, "birefringence_at_long_wavelengths": 0.017, "birefringence_at_589_nm": 0.018, "abbe_number": 30, "onset_of_direct_absorption_at_1_per_μm_eV": 4.28, "onset_above_band_gap_eV": 0.81, "onset_of_direct_absorption_at_10_per_μm_eV": 5.47, "direct_absorption_at_589_nm_per_μm": 0, "efficiency_of_an_ideal_solar_cell_0.5_μm_thick_by_direct_absorption_percent": 0.1}, "structure": {"cell": {"a": 7.437, "c": 20.778}, "sites": [["Li", "18f", 0.0085, 0.3102, 0.1228], ["Ce", "6c", 0, 0, 0.3337], ["Se", "18f", 0.0034, 0.3598, 0.9145]], "relaxed_in": "r²SCAN", "starting_structure": "a calculated one from the Alexandria database"}, "ground_state": {"method": "r²SCAN", "program": "dft", "energy_above_hull_meV_per_atom": 7, "magnetic_order": "antiferromagnetic"}, "notes_on_the_results": {"notes": ["Every transition is moved up by 2.63 eV, which makes the least direct gap 3.73 eV, as in HSE06. The band gap in HSE06 is 3.47 eV, and without phonons nothing is absorbed between the two.", "The transition across r²SCAN's least direct gap, at the zone-boundary point k = (0, 0.5, 1), is forbidden or nearly so: its Kane energy 2|p|²/m is under 0.01 eV. The first transition at that point whose mean Kane energy is 1 eV or more lies 3.05 eV higher.", "Direct absorption that is under 1 per μm, but can still matter in a thick piece, begins at the least direct gap of 3.73 eV.", "The polarisations' onsets lie close together: their spread, from where one reaches 1 per μm to where all do, is 0.03 eV.", "Up to 11 eV, the mean ε₂, smoothed by 0.1 eV, has peaks of 6.6 at 6.8 eV and 8.1 at 9.2 eV.", "The shift exceeds the gap that it corrects, so the strength of the absorption near the edge is uncertain. Where that absorption is strong, the index is uncertain too, even at long wavelengths. In a magnet one shift for all transitions is crude, and those within an ion's own shell, which colour many such crystals, are missing. r²SCAN misplaces the f levels of Ce, so the transitions from or to them are unreliable.", "The remaining notes are on the crystal's structure and ground state.", "Beside the open 4f shell of trivalent Ce, the gap in r²SCAN usually opens at the 4f levels, and one of this size was typically a third of HSE06's in our tests."]}, "run_times": {"this_property": ["HSE06 single point with band energies (14 atoms, 25 k-points, bands at 3 k-points, spin-polarised): 3.0 min on 16 vCPUs (Intel Xeon).", "r²SCAN single point with independent-particle optics, 2 runs (14 atoms, 5×5×5 k-mesh, spin-polarised): 86 s (1 k-point for the optics, 45 empty bands) and 19 min (86 empty bands, k·p interpolation between the k-points) on 16 vCPUs (Intel Xeon).", "Together these used 6.2 vCPU-hours."]}}